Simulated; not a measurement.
{"formula": "Eu3ZnNb2O9", "space_group": "P-3m1", "property": "effective masses", "method": {"name": "r²SCAN without spin–orbit coupling or phonons, as the bare bands' conductivity masses, averaged over each edge's carriers at 300 K", "program": "The DFT code and BoltzTraP2 26.3.1", "known_error": "We have no test on magnets or on bands as narrow as its holes', whose masses depend strongly on the functional, and whose real carriers often hop as small polarons."}, "notes": ["A carrier's mass is the harmonic mean over directions.", "The distance to the next band is the least at one k-point, among the states within 0.1 eV of the edge.", "A density-of-states mass is that of one band with both spins which would hold as many carriers.", "Spin–orbit coupling on its heavy atoms can change the masses markedly.", "The moments are held in their order, which a real crystal may have lost at 300 K. Another order, even of nearly the same energy, can halve or double a heavy mass.", "Values are capped at 50 mₑ. A heavier mass is only rough, and the interpolation's noise can make it far too light.", "r²SCAN puts europium's filled 4f states too high, so the holes here may be theirs where a real crystal's aren't.", "The remaining notes are on the crystal's structure and ground state.", "r²SCAN can make the volume of a compound of divalent Eu 5% too small.", "r²SCAN puts europium's filled 4f states too high, so the real gap may be much wider than r²SCAN's.", "r²SCAN can choose the wrong magnetic order, or give one to a crystal that really has none."], "caution": "Some of these results are doubtful; see the notes after them.", "values": {"electron_mass_mₑ": 0.79, "electron_masses_by_direction_mₑ": {"in the ab plane": 0.74, "along c": 0.89}, "electron_density_of_states_mass_mₑ": 0.44, "effective_density_of_conduction_states_at_300_K_per_cm3": 7.4e+18, "conduction_bottom_at": "Γ", "distance_to_the_next_conduction_band_of_its_spin_eV": 0.11, "distance_to_the_conduction_bottom_of_the_other_spin_eV": 0.17, "hole_mass_mₑ": "over 50", "hole_masses_by_direction_mₑ": {"in the ab plane": 42, "along c": "over 50"}, "hole_density_of_states_mass_mₑ": 31, "effective_density_of_valence_states_at_300_K_per_cm3": 4.3e+21, "valence_top_at": "Γ", "distance_to_the_next_valence_band_of_its_spin_eV": 0.0, "distance_to_the_valence_top_of_the_other_spin_eV": 3.0}, "structure": {"cell": {"a": 5.656, "c": 6.953}, "sites": [["Eu", "1a", 0, 0, 0], ["Eu", "2d", "1/3", "2/3", 0.3387], ["Zn", "1b", 0, 0, 0.5], ["Nb", "2d", "1/3", "2/3", 0.8223], ["O", "3e", 0.5, 0, 0], ["O", "6i", 0.1691, 0.8309, 0.6723]], "relaxed_in": "r²SCAN", "starting_structure": "a calculated one from the Open Quantum Materials Database"}, "ground_state": {"method": "r²SCAN", "program": "dft", "energy_above_hull_meV_per_atom": 43, "magnetic_order": "ferromagnetic"}, "notes_on_the_results": {"notes": ["Holes, whose edge lies at Γ: 41.6 mₑ in the ab plane and 90 along c, with a harmonic mean of 51. Their density-of-states mass, that of one band with both spins which would hold as many carriers as all their valleys do, is 31.0 mₑ. At the edge's own wavevector, the next band of its spin lies 0.01 eV lower. Among the states within 0.1 eV of the edge, that vertical distance falls to zero. The other spin's edge lies about 3.00 eV lower.", "The gap of these bands, 0.12 eV, is well under HSE06's, 1.60, so their edges may be other states than the real ones, or have other shapes.", "A check of the slopes at some points suggests that the interpolation makes the holes about 9% too heavy."]}, "run_times": {"this_property": ["r²SCAN single point with band energies, 5 runs (15 atoms, 288 k-points, spin-polarised): from 14 s (bands at 38 k-points) to 47 s (bands at 320 k-points) on 16 vCPUs, summing to 2.1 min.", "BoltzTraP2, band interpolation and Boltzmann transport (15 atoms, 27 bands, 277 irreducible k-points): 12 s on 4 vCPUs (Intel Xeon).", "Together these used 35 vCPU-minutes."]}}